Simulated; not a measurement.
{"formula": "Ta3Mo3B4", "space_group": "Amm2", "property": "electric field gradients and quadrupole couplings", "method": {"name": "r²SCAN", "program": "dft", "known_error": "In our tests on 74 crystals, 83 quadrupole couplings of various elements lay typically 10% from the measured ones, and within 25% four times in five, though small ones can be far off."}, "notes": ["The gradients are for atoms at rest. Vzz is the tensor's principal value of largest size. A coupling is the size of eQVzz/h, for the isotope's tabulated quadrupole moment Q (Stone, IAEA, INDC(NDS)-0833, 2021). A site's number counts its element's sites in the structure's order.", "Spin–orbit coupling is left out, which can move the gradients at and beside Ta. In our tests it moved some heavy elements' by next to nothing, and Bi's in Bi₂Se₃ by over half."], "caution": "Some of these results are doubtful; see the notes after them.", "structure": {"cell": {"a": 3.247, "b": 8.608, "c": 8.537}, "sites": [["Ta", "2a", 0, 0, 0], ["Ta", "4d", 0, 0.178, 0.3243], ["Mo", "2a", 0, 0, 0.6479], ["Mo", "4e", 0.5, 0.2488, 0.5746], ["B", "2b", 0.5, 0, 0.2132], ["B", "2b", 0.5, 0, 0.4357], ["B", "4e", 0.5, 0.1091, 0.8221]], "relaxed_in": "r²SCAN", "starting_structure": "a calculated one from the Alexandria database"}, "values": {"sites": {"Ta1": {"Vzz_1e21_V_per_m2": -8.59, "asymmetry": 0.01, "isotope": "181Ta", "quadrupole_coupling_size_MHz": 658, "highest_NQR_line_MHz": 141}, "Ta2": {"Vzz_1e21_V_per_m2": -5.49, "asymmetry": 0.17, "isotope": "181Ta", "quadrupole_coupling_size_MHz": 421, "highest_NQR_line_MHz": 90.0}, "Mo1": {"Vzz_1e21_V_per_m2": 5.41, "asymmetry": 0.95, "isotope": "95Mo", "quadrupole_coupling_size_MHz": 2.88, "highest_NQR_line_MHz": 0.767}, "Mo2": {"Vzz_1e21_V_per_m2": -1.18, "asymmetry": 0.04, "isotope": "95Mo", "quadrupole_coupling_size_MHz": 0.626, "highest_NQR_line_MHz": 0.188}, "B1": {"Vzz_1e21_V_per_m2": 0.27, "asymmetry": 0.45, "Vzz_axis": "along c (towards a neighbouring B)", "isotope": "11B", "quadrupole_coupling_size_MHz": 0.265, "highest_NQR_line_MHz": 0.137}, "B2": {"Vzz_1e21_V_per_m2": 0.29, "asymmetry": 0.99, "isotope": "11B", "quadrupole_coupling_size_MHz": 0.286, "highest_NQR_line_MHz": 0.165}, "B3": {"Vzz_1e21_V_per_m2": -0.21, "asymmetry": 0.52, "Vzz_axis": "at 70° to its shortest bond (to B)", "isotope": "11B", "quadrupole_coupling_size_MHz": 0.205, "highest_NQR_line_MHz": 0.107}}}, "ground_state": {"method": "r²SCAN", "program": "dft", "energy_above_hull_meV_per_atom": 14, "magnetic_order": "none"}, "notes_on_the_results": {"notes": ["By Löwdin's projections, B1's p orbital along the axis of Vzz holds 0.86 electrons, and the two across it 0.94 each on average; B2's p orbital along the axis of Vzz holds 0.85 electrons, and the two across it 0.93 each on average; B3's p orbital along the axis of Vzz holds 0.94 electrons, and the two across it 0.89 each on average. These counts move charge from anions to cations, so they compare only between sites with like neighbours, and to about 0.03 electron. In our tests an imbalance of under 0.2 electron followed the gradient poorly.", "At Ta1, Ta2, Mo1 and Mo2, a coarser mesh of k-points may change the gradient by up to a quarter, or by 0.04 × 10²¹ V/m² where it is small.", "Where the asymmetry is near 1, Vzz's sign and axis say little."]}, "run_times": {"this_property": ["r²SCAN single point with electric field gradients, 2 runs (10 atoms): 18 s (1,584 k-points) and 25 s (3,328 k-points) on 16 vCPUs (AMD EPYC).", "r²SCAN single point (10 atoms, 704 k-points): 70 s on 4 vCPUs (Intel Xeon).", "Together these used 16 vCPU-minutes."]}}